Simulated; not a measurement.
{"title": "Diffusion of Sn through hexagonal NbN, by N vacancies", "series": ["Guests in hexagonal NbN, on the N site", "Sn in conducting nitrides, on a non-metal's site"], "method": "Plane-wave PAW DFT in our DFT code, in a neutral periodic cell of the ideal crystal, of fixed size, at 0 K, with no zero-point energy or spin–orbit coupling. The learned potential PET-OMat-S 1.0 proposed starting structures, and gives none of the values. r²SCAN relaxed them with quicker settings: a 2×2×2 k-mesh, a smearing of 0.2 eV, coarser grids, larger cores for a host's late metals, and plane waves that fade out around 390 eV. r²SCAN's energies are single points at those structures, on a 6×6×6 mesh (interpolated from a coarser one) with that cutoff at 510 eV and a search for lower electronic and magnetic states, and are extrapolated from a smearing of 0.1 eV to none. PBEsol, RPBE and optB86b-vdW gave single points on the coarse mesh, with spin only where r²SCAN has moments and with those structures stretched to each one's own lattice, and take r²SCAN's correction for the mesh.", "search": "The potential found 7 forms and tried 34 paths between them. r²SCAN then made 7 relaxations, screened the saddles that could matter by single points, and made 5 climbing-image elastic bands, from bent starts. No saddle's vibrations were calculated. The search allows one vacancy, within 5.2 Å of the guest, and at most one host atom on a wrong site, so it leaves out clusters of vacancies. This is diffusion through the perfect lattice, while in a real film grain boundaries are often much faster.", "definitions": "The migration barrier is the highest saddle of the lowest path found on which the guest can travel without end, over the defect's lowest form. The pair has to travel as a whole, so the vacancy must also get round the guest, or leave it and come back. A binding energy is positive where the two attract. The activation energies are the highest saddle over the lone guest on its site, with and without the cost of making the vacancy, and hold at low temperature while few guests are paired. But where a vacancy costs less than the binding energy, most guests on these sites are paired in equilibrium, so the one with equilibrium vacancies counts from the pair, and equals the migration barrier. Clusters aren't allowed for. A guest that prefers another sort of site has to pay that difference too. A removed host atom goes to a reservoir at either of two limits. Each is where the host meets that pure element (body-centred cubic Nb; N₂ gas) or, if that comes first, where the other element's vacancies cost nothing. Each method has its own limits, which are named as in r²SCAN. These are outer bounds, which ignore antisites, the host's other compounds and any that the guest would form. A relaxation volume is by how much the defect would swell the crystal at a fixed shape (which the bulk modulus also assumes), and directions are on the conventional cell's three axes.", "known_errors": "Against measurements, the main method's activation energies with equilibrium vacancies, taken at a pure element's chemical potential or midway between the two and not at these records' narrower limits, were 51% off on average (2.25 eV, and at worst 101% too high, for Mo in MoSi₂) for 10 cases in TiC, ZrC, NbC, NiAl, MoSi₂, TiSi₂, CoSi₂ and TiN, and 9 were too high. That misses our mark for the values. The other functionals erred alike. The cell's size and the search's limits explain a part. The rest, which wasn't tested, is probably that real samples are off stoichiometry, and diffuse by clusters of defects or along boundaries. So diffusion in a real film may be many decades faster. The barrier wasn't checked apart from the other terms. In tests, a final mesh 1.6 times as dense moved 9 barriers by 0.01 eV on average (0.4% of their size, and 0.03 eV at most), and 21 vacancies' formation energies by 0.03 eV on average (1.4% of their size, and 0.13 eV at most). Cells of twice the size moved 14 barriers by 0.09 eV on average (3.0% of their size, and 0.39 eV at most), and 12 vacancies' formation energies by 0.07 eV on average (2.3% of their size, and 0.29 eV at most). VASP in our DFT code's place moved 7 barriers by 0.01 eV on average (0.3% of their size, and 0.02 eV at most), and 4 vacancies' formation energies by 0.01 eV on average (0.3% of their size, and 0.02 eV at most). The search can miss a lower path or form. Of 53 routes that a test searched again, twice as hard and with other potentials, 4 ended with a saddle or a resting form over 0.1 eV lower, and 2 with one that much higher, by up to 23% of the barrier. Binding energies are less sure in proportion. The denser mesh moved 7 of them by 0.03 eV on average (9% of their size, and 0.06 eV at most), and the larger cells moved 10 by 0.04 eV (10%, and 0.14 eV at most).", "doubts": ["Some of these results are doubtful; see the notes after them."], "host": {"name": "hexagonal NbN", "structure": "WC type", "space_group": "P-6m2 (187)", "r²SCAN lattice constants, Å": [2.953, 2.953, 2.876], "r²SCAN bulk modulus, GPa": 332, "supercell": "128 sites, at least 11.5 Å from their images", "formation energy, eV per atom": {"r²SCAN": -1.33, "PBEsol": -1.33, "RPBE": -0.95, "optB86b-vdW": -1.34}, "r²SCAN mean Bader charges, e": {"Nb": 1.59, "N": -1.59}, "r²SCAN chemical potentials, in eV from the pure elements'": {"Nb-rich": {"Nb": 0.0, "N": -2.66}, "N-rich": {"Nb": -2.66, "N": 0.0}}}, "values": {"migration barrier, eV": {"r²SCAN": 4.12, "PBEsol": 3.66, "RPBE": 3.59, "optB86b-vdW": 3.7}, "vacancy's formation energy, eV": {"against pure N": {"r²SCAN": 4.62, "PBEsol": 4.64, "RPBE": 3.73, "optB86b-vdW": 4.63}, "Nb-rich": {"r²SCAN": 1.96, "PBEsol": 1.97, "RPBE": 1.82, "optB86b-vdW": 1.96}, "N-rich": {"r²SCAN": 4.62, "PBEsol": 4.64, "RPBE": 3.73, "optB86b-vdW": 4.63}}, "activation energy with equilibrium vacancies, eV": {"Nb-rich": {"r²SCAN": 5.52, "PBEsol": 5.13, "RPBE": 4.9, "optB86b-vdW": 5.16}, "N-rich": {"r²SCAN": 8.18, "PBEsol": 7.79, "RPBE": 6.81, "optB86b-vdW": 7.83}}, "binding energy of the lowest pair, eV": {"r²SCAN": 0.57, "PBEsol": 0.5, "RPBE": 0.51, "optB86b-vdW": 0.5}, "activation energy at a fixed concentration of vacancies, eV": {"r²SCAN": 3.56, "PBEsol": 3.16, "RPBE": 3.08, "optB86b-vdW": 3.2}, "r²SCAN binding energy of a pair 5.11 Å apart, partly with the quicker settings, eV": 0.16, "the path's highest hop that moves the guest": {"in which": "the guest moves 2.76 Å", "its top over the lowest pair, eV": {"r²SCAN": 3.11, "PBEsol": 3.07, "RPBE": 2.92, "optB86b-vdW": 3.02}}, "directions": "That barrier is for travel within the (0 0 1) plane or any equivalent. A vacancy that goes further than 5.2 Å from the guest wasn't tried, and might open more directions at that barrier.", "migration barrier in all three dimensions (an upper bound), eV": {"r²SCAN": 4.93, "PBEsol": 4.84, "RPBE": 4.38, "optB86b-vdW": 4.75}, "agreement": "r²SCAN, PBEsol, RPBE and optB86b-vdW put the migration barrier from 3.59 to 4.12 eV, a spread of 13% of r²SCAN's value."}, "rates": {"about": "Each is log₁₀ of a rate in s⁻¹, as ν exp(−E/kT) with that functional's energy. ν is 12 THz, the frequency in a sine-shaped well of the limiting hop's r²SCAN height, length and mass. That leaves out the entropy and the number of equivalent hops, which can add two or more decades, and an error of 0.1 eV is 0.75 decades at 400 °C.", "one pair's passages over the highest saddle": {"100 °C": {"r²SCAN": -42.6, "PBEsol": -36.3, "RPBE": -35.4, "optB86b-vdW": -36.9}, "400 °C": {"r²SCAN": -17.8, "PBEsol": -14.3, "RPBE": -13.8, "optB86b-vdW": -14.6}, "800 °C": {"r²SCAN": -6.3, "PBEsol": -4.1, "RPBE": -3.8, "optB86b-vdW": -4.3}}}, "the lowest form, in r²SCAN": {"form": "The guest is on a site of N, 0.1 Å from its centre. Empty site: N (2.8 Å from the guest).", "guest's nearest atoms' distances, Å": {"Nb": [2.45, 2.45, 2.45, 2.48, 2.48, 2.48], "N": [3.02, 3.02, 3.02, 3.02, 3.02, 3.02, 3.04]}, "guest's Bader charge, e": -0.62, "guest's Bader volume, Å³": 17.3, "guest's moment, μB": 0.0, "relaxation volume, Å³": 21.9, "atoms around the guest (x y z from it, Å)": "Nb 1.72 0.99 1.44; Nb -1.72 0.99 1.44; Nb 0.00 -1.98 1.44; Nb 0.00 -1.86 -1.64; Nb -1.61 0.93 -1.64; Nb 1.61 0.93 -1.64; N 1.48 -2.62 -0.10; N 3.01 0.03 -0.10; N -1.49 -2.62 -0.10; N 1.53 2.60 -0.10; N -3.02 0.03 -0.10; N -1.53 2.60 -0.10; N 0.00 0.00 -3.04"}, "the highest saddle, in r²SCAN": {"on a hop in which": "an atom of N moves 3.04 Å", "that atom's nearest atoms' distances, Å": {"Nb": [2.03, 2.05, 2.27, 2.33], "Sn": [2.2]}, "guest's nearest atoms' distances, Å": {"N": [2.2], "Nb": [2.41, 2.41, 2.49, 2.49, 2.52, 2.52]}, "guest's Bader charge, e": -0.2, "guest's Bader volume, Å³": 15.3, "guest's moment, μB": 0.02, "relaxation volume, Å³": 22.6, "atoms around the guest (x y z from it, Å)": "N 1.71 -1.38 -0.04; Nb -1.59 0.85 -1.59; Nb -1.59 0.85 1.60; Nb 1.77 0.82 -1.54; Nb 1.74 0.83 1.58; Nb 0.11 -1.99 1.54; Nb 0.11 -2.02 -1.51; N -1.45 2.49 0.00; N -2.94 -0.08 0.00; N 1.61 2.47 0.01; N 0.09 -0.12 -2.96; N 0.09 -0.11 2.97; N -1.38 -2.71 0.00"}, "path": {"about": "Energies here are r²SCAN's with the quicker settings, over form A, which is the lowest with the final ones. These hops can be repeated without end, and each round advances the guest by 2.56 Å along [2 1 0] on average.", "forms": {"A": {"energy, eV": 0.0, "form": "The guest is on a site of N, 0.1 Å from its centre. Empty site: N (2.8 Å from the guest)."}, "B": {"energy, eV": 0.04, "form": "The guest is on a site of N, 0.1 Å from its centre. Empty site: N (2.9 Å from the guest)."}}, "hops": [{"from": "B", "to": "B", "in which": "an atom of N moves 3.04 Å", "top, eV": 4.06}, {"from": "B", "to": "B", "in which": "an atom of N moves 2.94 Å", "top, eV": 3.68}, {"from": "B", "to": "B", "in which": "the guest moves 2.76 Å", "top, eV": 3.1}]}, "notes_on_the_results": {"doubts": ["A host atom's hop limits the path, and atoms can take wrong sites well under its top. Cycles with two host atoms on wrong sites weren't tried, so the barrier is an upper bound."]}, "run_times": ["r²SCAN relaxation of the perfect supercell, in our DFT code (128 atoms): 78 s on 16 vCPUs (AMD EPYC).", "r²SCAN single points at the full cutoff, on the fine mesh with a search for lower electronic states, and on the coarse mesh, in our DFT code, 2 runs (127 to 128 atoms): 504 to 542 s each on 16 vCPUs (AMD EPYC).", "single points in PBEsol, RPBE, optB86b-vdW, in our DFT code, 2 runs (127 to 128 atoms): 111 to 119 s each on 8 vCPUs (AMD EPYC).", "relaxations of a reference crystal or molecule in each functional, in our DFT code, 8 runs (1 to 4 atoms): 7 to 29 s each on 8 vCPUs (AMD EPYC).", "a search for forms and paths with the learned potential PET-OMat-S 1.0, which only proposes structures (127 atoms): 450 s on 8 vCPUs (AMD EPYC).", "a stretch of the search for the lowest path, which is many r²SCAN relaxations and elastic bands, in our DFT code (127 atoms): 106 s on one H100.", "r²SCAN single points at the full cutoff, on the fine mesh with a search for lower electronic states, and on the coarse mesh, in our DFT code, 7 runs (127 to 128 atoms): 34 to 129 s each on one H100.", "single points in PBEsol, RPBE, optB86b-vdW, in our DFT code, 2 runs (127 to 128 atoms): 12 to 115 s each on one H100.", "a search for single sites' forms with the learned potential PET-OMat-S 1.0, which only proposes structures, 2 runs (127 to 128 atoms): 63 to 200 s each on 4 vCPUs (AMD EPYC, Intel Xeon).", "r²SCAN relaxations of one site, in our DFT code, 2 runs (127 to 128 atoms): 66 to 80 s each on 8 vCPUs (AMD EPYC)."]}